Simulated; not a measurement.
{"material": "AgMg(110) on Mo-ended MoC(0001) (tungsten carbide structure)", "family": "metal films on conducting carbides and nitrides", "design": {"metal": "AgMg(110)", "substrate": "MoC(0001):Mo"}, "interface": "AgMg(110) on Mo-ended MoC(0001) (tungsten carbide structure)", "metal_structure": "caesium chloride", "model": "A clean film on a clean face, at 0 K. It is strained to a common cell with at least six of its atoms to a layer, and never to a smaller one or a multiple of that, even where the two lattices match, so it usually meets the face at many different sites. The work of adhesion is the work to part them, or twice the metal's surface energy if that is less. The contact angle follows from it by the Young–Dupré equation.", "method": "r²SCAN+rVV10 with PAW at 450 eV, in the DFT code. The learned potential PET-MAD searched for the face's reconstruction and the film's placing, and DFT relaxed the lowest that it found, with the ceramic's lower half held and the film's outer layers rigid. There is no dipole correction. Each material's crystal and surface energy, and an insulator's band edges, were calculated once beforehand, and aren't among this design's timed runs.", "check_against_measurements": {"summary": "The work of adhesion was compared with published wetting, mostly read at second hand (Samsonov 1980, Xiao 1996, Nicholas 1998, Frage 2002, and others). Nearly all is of liquid drops, whose works were divided by 0.78, the median ratio of the liquids' measured tensions to the calculated surface energies. Only six pairs on these crystals were scored, too few for a verdict. Changes between Ag, Cu, Co and Ni on TiN were 0.89 J/m² off, against 1.68 for predicting none. The one change of substrate was 2.7 J/m² off, against a single doubtful angle for Co on ZrN, so the least change is supported only for a change of metal. On TiN and TiC, Ag, Cu, Co and Sn came out 0.5 to 1.2 J/m² too high. Pairs that reacted in the laboratory or were disputed were left out, though some are allowed here, such as Co on TiC. The angle was not scored, and the height is unchecked. Those six are all on the rock salt structure. Two that were found later, Cu on Mo₂C and Ag on Ti₂SnC, were missed by 0.1 and 0.2 J/m². The second was calculated to wet fully, so its value is just twice silver's surface energy. The other structures are unchecked, as are films of Sb, Bi and compounds.", "properties": {"work of adhesion": {"bar": "missed, with an error in a change of 1.30 J/m² where at most 0.45 was allowed, on 4 independent changes where 8 were needed", "least_change_taken_as_resolved": "1.5 J/m²"}}}, "warnings": ["This face's ending names its highest atoms, or an ionic crystal's highest cation, which needn't make up its whole outer plane.", "The film is perfectly ordered, and none of its elements is let gather at a face. Its contact angle is only formal."], "caution": "Some of these results are doubtful; see the notes after them.", "work_of_adhesion_J_per_m2": 2.18, "work_to_part_J_per_m2": 2.92, "work_to_part_before_sides_relax_J_per_m2": 3.16, "work_to_part_by_PET_MAD_J_per_m2": 2.88, "given_back_as_sides_relax_J_per_m2": {"film": 0.24, "ceramic": 0.01}, "contact_angle_degrees": 0, "metal_surface_energy_J_per_m2": 1.09, "ceramic_surface_energy_mean_of_both_faces_J_per_m2": 5.04, "first_layer_above_highest_ceramic_atom_angstrom": 2.43, "first_layer_to_nearest_ceramic_atom": {"Ag–Mo": {"least_angstrom": 2.85, "mean_angstrom": 2.89, "film_atoms": 5, "film_atoms_near_the_least": 5, "near_means_within_angstrom": 0.35}, "Ag–C": {"least_angstrom": 3.7, "mean_angstrom": 3.73, "film_atoms": 5, "film_atoms_near_the_least": 5, "near_means_within_angstrom": 0.35}, "Mg–Mo": {"least_angstrom": 2.94, "mean_angstrom": 2.95, "film_atoms": 5, "film_atoms_near_the_least": 5, "near_means_within_angstrom": 0.35}, "Mg–C": {"least_angstrom": 3.78, "mean_angstrom": 3.81, "film_atoms": 5, "film_atoms_near_the_least": 5, "near_means_within_angstrom": 0.35}}, "in_the_top_angstrom_of_a_cell_of_the_bare_face": "1 Mo", "area_angstrom2": 73.1, "film_principal_strains": [0.0246, -0.066], "angle_as_laid_between_film_shortest_in_plane_bond_and_face_shortest_repeat_degrees": 15.3, "k_mesh": [4, 3, 1], "crystals": ["MoC is indexed in P-6m2, with a = 2.906 Å, c = 2.815 Å, as DFT relaxed it. It started from the Materials Project's entry mp-2305, which PET-MAD relaxed first.", "AgMg is indexed in Pm-3m, with a = 3.288 Å, as DFT relaxed it. It started from the Crystallography Open Database's entry 1509456, which PET-MAD relaxed first."], "structure_relaxed_by_PET_MAD": {"cell_angstrom": [[5.812, 5.033, 0.0], [-8.718, 5.033, 0.0], [0.0, 0.0, 27.398]], "elements": ["Mo", "Mo", "Mo", "Mo", "Mo", "Mo", "Mo", "Mo", "Mo", "Mo", "C", "C", "C", "C", "C", "C", "C", "C", "C", "C", "Mo", "Mo", "Mo", "Mo", "Mo", "Mo", "Mo", "Mo", "Mo", "Mo", "C", "C", "C", "C", "C", "C", "C", "C", "C", "C", "Mo", "Mo", "Mo", "Mo", "Mo", "Mo", "Mo", "Mo", "Mo", "Mo", "C", "C", "C", "C", "C", "C", "C", "C", "C", "C", "Mg", "Mg", "Mg", "Mg", "Mg", "Ag", "Ag", "Ag", "Ag", "Ag", "Mg", "Mg", "Mg", "Mg", "Mg", "Ag", "Ag", "Ag", "Ag", "Ag", "Mg", "Mg", "Mg", "Mg", "Mg", "Ag", "Ag", "Ag", "Ag", "Ag", "Mg", "Mg", "Mg", "Mg", "Mg", "Ag", "Ag", "Ag", "Ag", "Ag"], "positions_angstrom": [[-5.806, 5.055, 12.212], [-4.33, 7.553, 12.215], [1.446, 7.531, 12.22], [-2.897, 5.004, 12.217], [-1.44, 7.558, 12.218], [-1.452, 2.502, 12.206], [-0.017, 5.025, 12.2], [-2.901, 10.076, 12.225], [1.448, 2.529, 12.212], [2.903, 5.013, 12.22], [-5.804, 3.365, 10.87], [-4.348, 5.874, 10.864], [1.452, 5.87, 10.855], [-2.914, 3.347, 10.857], [-1.462, 5.875, 10.86], [-1.451, 0.828, 10.862], [-0.003, 3.352, 10.849], [-2.899, 8.398, 10.862], [-7.263, 5.875, 10.861], [2.918, 3.348, 10.864], [-5.81, 5.036, 9.419], [-4.356, 7.551, 9.421], [-4.36, 2.516, 9.419], [-2.908, 5.033, 9.419], [-1.453, 7.553, 9.42], [-1.455, 2.514, 9.417], [-0.001, 5.034, 9.415], [0.001, 0.0, 9.42], [1.454, 2.516, 9.418], [2.906, 5.032, 9.421], [-5.812, 3.356, 8.069], [-4.359, 5.872, 8.069], [1.453, 5.872, 8.069], [-2.906, 3.356, 8.069], [-1.453, 5.872, 8.069], [-1.453, 0.839, 8.069], [0.0, 3.356, 8.069], [-2.906, 8.389, 8.069], [-7.265, 5.872, 8.069], [2.906, 3.356, 8.069], [-5.812, 5.034, 6.581], [-4.359, 7.551, 6.581], [-4.359, 2.518, 6.581], [-2.906, 5.034, 6.581], [-1.453, 7.551, 6.581], [-1.453, 2.518, 6.581], [0.0, 5.034, 6.581], [0.0, 0.001, 6.581], [1.453, 2.518, 6.581], [2.906, 5.034, 6.581], [-5.811, 3.357, 5.5], [-4.358, 5.873, 5.5], [1.454, 5.873, 5.5], [-2.905, 3.357, 5.5], [-1.452, 5.873, 5.5], [-1.452, 0.84, 5.5], [0.001, 3.357, 5.5], [-2.905, 8.39, 5.5], [-7.264, 5.873, 5.5], [2.907, 3.357, 5.5], [1.412, 15.878, 14.674], [-2.995, 13.429, 14.621], [-8.643, 13.554, 14.621], [-4.428, 16.006, 14.606], [0.093, 13.246, 14.647], [-1.437, 10.988, 14.632], [-1.551, 15.822, 14.6], [-7.153, 15.893, 14.628], [-5.806, 13.277, 14.645], [-5.752, 18.531, 14.677], [-2.258, 10.216, 17.145], [-1.58, 13.253, 17.26], [-6.306, 14.326, 17.136], [-0.968, 16.332, 17.181], [-5.769, 17.262, 17.163], [-4.229, 12.351, 17.083], [-3.551, 15.251, 17.104], [-8.411, 16.262, 17.102], [-3.146, 18.236, 17.279], [1.009, 14.283, 17.101], [1.306, 15.773, 19.573], [-3.924, 13.76, 19.573], [-8.574, 14.766, 19.573], [-3.343, 16.78, 19.573], [0.725, 12.753, 19.573], [-1.89, 11.746, 19.573], [-1.309, 14.766, 19.573], [-5.958, 15.773, 19.573], [-6.54, 12.753, 19.573], [-5.377, 18.793, 19.573], [-2.181, 10.236, 21.898], [-1.6, 13.256, 21.898], [-6.249, 14.263, 21.898], [-1.018, 16.276, 21.898], [-5.668, 17.283, 21.898], [-4.215, 12.25, 21.898], [-3.634, 15.27, 21.898], [-8.283, 16.276, 21.898], [-3.053, 18.29, 21.898], [1.016, 14.263, 21.898]]}, "structure_relaxed_by_DFT": {"cell_angstrom": [[5.812, 5.033, 0.0], [-8.718, 5.033, 0.0], [0.0, 0.0, 27.398]], "elements": ["Mo", "Mo", "Mo", "Mo", "Mo", "Mo", "Mo", "Mo", "Mo", "Mo", "C", "C", "C", "C", "C", "C", "C", "C", "C", "C", "Mo", "Mo", "Mo", "Mo", "Mo", "Mo", "Mo", "Mo", "Mo", "Mo", "C", "C", "C", "C", "C", "C", "C", "C", "C", "C", "Mo", "Mo", "Mo", "Mo", "Mo", "Mo", "Mo", "Mo", "Mo", "Mo", "C", "C", "C", "C", "C", "C", "C", "C", "C", "C", "Mg", "Mg", "Mg", "Mg", "Mg", "Ag", "Ag", "Ag", "Ag", "Ag", "Mg", "Mg", "Mg", "Mg", "Mg", "Ag", "Ag", "Ag", "Ag", "Ag", "Mg", "Mg", "Mg", "Mg", "Mg", "Ag", "Ag", "Ag", "Ag", "Ag", "Mg", "Mg", "Mg", "Mg", "Mg", "Ag", "Ag", "Ag", "Ag", "Ag"], "positions_angstrom": [[-5.803, 5.058, 12.225], [-4.33, 7.553, 12.228], [1.447, 7.535, 12.235], [-2.896, 5.006, 12.231], [-1.444, 7.566, 12.233], [-1.446, 2.509, 12.221], [-0.016, 5.036, 12.219], [-2.907, 10.081, 12.235], [1.447, 2.527, 12.224], [2.905, 5.014, 12.23], [-5.803, 3.366, 10.908], [-4.348, 5.874, 10.899], [1.455, 5.872, 10.894], [-2.912, 3.346, 10.894], [-1.462, 5.878, 10.901], [-1.455, 0.831, 10.9], [-0.002, 3.356, 10.889], [-2.898, 8.399, 10.894], [-7.261, 5.875, 10.896], [2.916, 3.346, 10.902], [-5.81, 5.035, 9.438], [-4.356, 7.551, 9.436], [-4.358, 2.517, 9.438], [-2.904, 5.034, 9.437], [-1.451, 7.552, 9.44], [-1.452, 2.515, 9.435], [-0.001, 5.034, 9.435], [0.001, 0.001, 9.436], [1.455, 2.518, 9.436], [2.908, 5.032, 9.438], [-5.812, 3.356, 8.069], [-4.359, 5.872, 8.069], [1.453, 5.872, 8.069], [-2.906, 3.356, 8.069], [-1.453, 5.872, 8.069], [-1.453, 0.839, 8.069], [0.0, 3.356, 8.069], [-2.906, 8.389, 8.069], [-7.265, 5.872, 8.069], [2.906, 3.356, 8.069], [-5.812, 5.034, 6.581], [-4.359, 7.551, 6.581], [-4.359, 2.518, 6.581], [-2.906, 5.034, 6.581], [-1.453, 7.551, 6.581], [-1.453, 2.518, 6.581], [0.0, 5.034, 6.581], [0.0, 0.001, 6.581], [1.453, 2.518, 6.581], [2.906, 5.034, 6.581], [-5.811, 3.357, 5.5], [-4.358, 5.873, 5.5], [1.454, 5.873, 5.5], [-2.905, 3.357, 5.5], [-1.452, 5.873, 5.5], [-1.452, 0.84, 5.5], [0.001, 3.357, 5.5], [-2.905, 8.39, 5.5], [-7.264, 5.873, 5.5], [2.907, 3.357, 5.5], [1.412, 15.9, 14.749], [-2.985, 13.443, 14.691], [-8.638, 13.551, 14.704], [-4.425, 16.005, 14.682], [0.086, 13.282, 14.715], [-1.448, 10.994, 14.625], [-1.523, 15.832, 14.589], [-7.161, 15.927, 14.63], [-5.798, 13.313, 14.637], [-5.75, 18.531, 14.664], [-2.277, 10.224, 17.152], [-1.588, 13.26, 17.304], [-6.337, 14.332, 17.149], [-0.995, 16.344, 17.182], [-5.798, 17.268, 17.178], [-4.243, 12.367, 17.156], [-3.58, 15.251, 17.19], [-8.431, 16.264, 17.118], [-3.182, 18.242, 17.342], [0.991, 14.298, 17.176], [1.3, 15.775, 19.595], [-3.931, 13.762, 19.595], [-8.581, 14.768, 19.595], [-3.35, 16.782, 19.595], [0.718, 12.755, 19.595], [-1.897, 11.748, 19.596], [-1.316, 14.768, 19.596], [-5.965, 15.775, 19.596], [-6.547, 12.755, 19.596], [-5.384, 18.795, 19.596], [-2.188, 10.238, 21.92], [-1.606, 13.258, 21.92], [-6.256, 14.265, 21.92], [-1.025, 16.278, 21.92], [-5.675, 17.285, 21.92], [-4.222, 12.252, 21.92], [-3.641, 15.272, 21.92], [-8.29, 16.278, 21.92], [-3.06, 18.292, 21.92], [1.009, 14.265, 21.92]]}, "work_of_adhesion_is_capped": "The calculated work to part is larger than the metal's own work of cohesion, so the work of adhesion is the latter. The work to part is the interface's, and a margin of under about 0.1 J/m² doesn't settle which would break first.", "notes_on_the_results": {"warnings": ["The first layer's atoms have moved sideways against one another by 1.0 Å in rms, so that layer has turned or rearranged under the rest of the film, and the results are for that structure. In PET-MAD this placing takes 2.88 J/m² to part, against a median of 2.88 for all 16.", "Relaxed from where they part, the two sides would give 3.11 J/m². The work to part is less, since a side lies lower when it's relaxed as it was first made."]}, "run_times": ["search of a film's placings with PET-MAD (100 atoms): 59 s on 16 vCPUs (AMD EPYC).", "r²SCAN+rVV10 relaxation of a slab, 5 runs (40 to 100 atoms): 47 to 202 s each on 16 vCPUs (AMD EPYC, Intel Xeon)."]}